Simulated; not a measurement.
{"formula": "TiGa2", "space_group": "I4_1/amd", "property": "surface energy and work function", "of": {"face": "(1 0 1)", "termination": "Ga, with Ga at 0.34 Å, Ga at 0.68 Å and Ti at 1.01 Å beneath it as cut"}, "method": {"name": "r²SCAN on a slab", "program": "dft", "known_error": "In our r²SCAN tests, work functions were 0.2 eV too low on average and up to 0.7 (37 faces of 16 crystals), and five elements' mean surface energies within 21% of measurement; compounds' are untested."}, "notes": ["The surface stress is rough: in our test on one face of a metal, it went from 0.8 to 1.9 N/m with the mesh and the thickness.", "The cut breaks 29.2 Ti–Ga (2.68 to 2.85 Å), 23.0 Ga–Ga (2.63 to 2.91 Å) and 2.1 Ti–Ti (3.07 Å) bonds per nm², for the two new faces together.", "The slab is bare and stoichiometric. A learned potential (PET-OMat) chose its cut and starting positions, from which r²SCAN relaxed it. A reconstruction may have been missed, and no other thickness was tried."], "values": {"surface_energy_J_per_m2": 1.66, "work_function_eV": 4.37, "tensile_surface_stress_averaged_over_directions_N_per_m": 2.4, "outer_atoms_move_out_from_slab_middle_A": {"Ga": -0.2}}, "structure": {"origin_choice": 2, "cell": {"a": 3.904, "c": 24.231}, "sites": [["Ti", "8e", 0, 0.25, 0.299], ["Ga", "8e", 0, 0.25, 0.1245], ["Ga", "8e", 0, 0.25, 0.7865]], "relaxed_in": "r²SCAN", "starting_structure": "a calculated one from the Materials Project", "slab": {"atoms": 36, "thickness_A": 11.6, "surface_cell": {"a": 3.9, "b": 12.43, "gamma": 99.0}}}, "ground_state": {"method": "r²SCAN", "program": "dft", "energy_above_hull_meV_per_atom": 0, "magnetic_order": "none"}, "run_times": {"this_property": ["The learned potential PET-OMat, first guess at the structure, which DFT may not use (12 atoms): 12 s on 4 vCPUs (AMD EPYC).", "The learned potential PET-OMat, screening and relaxations of candidate slabs, 3 runs (at most 112 atoms): from 27 s (1 face) to 2.8 min (14 faces) on 16 vCPUs (AMD EPYC), summing to 4.1 min.", "r²SCAN relaxation in a fixed cell (60 atoms, 21 k-points, cell with vacuum, 5 steps): 4 s on one H100 GPU.", "r²SCAN relaxation in a fixed cell (12 atoms, 100 k-points, cell with vacuum, 4 steps): 22 s on 4 vCPUs (Intel Xeon 6975P-C).", "r²SCAN relaxation in a fixed cell (36 atoms, 30 k-points, cell with vacuum, 6 steps): 61 s on 16 vCPUs (AMD EPYC).", "r²SCAN single point, 5 runs: from 36 s (12 atoms, 196 k-points, cell with vacuum) to 6.1 min (60 atoms, 40 k-points, cell with vacuum) on 4 vCPUs, summing to 13 min.", "r²SCAN single point (36 atoms, 70 k-points, cell with vacuum): 54 s on 16 vCPUs (AMD EPYC).", "Together these used 2.5 vCPU-hours and 4 s of an H100.", "These runs were for 3 cuts of its faces together."]}}